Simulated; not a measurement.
{"formula": "BaUZrO6", "space_group": "P-31c", "property": "electric field gradients and quadrupole couplings", "method": {"name": "r²SCAN", "program": "dft", "known_error": "In our tests on 74 crystals, 83 quadrupole couplings of various elements lay typically 10% from the measured ones, and within 25% four times in five, though small ones can be far off."}, "notes": ["The gradients are for atoms at rest. Vzz is the tensor's principal value of largest size. A coupling is the size of eQVzz/h, for the isotope's tabulated quadrupole moment Q (Stone, IAEA, INDC(NDS)-0833, 2021). The gradients are calculated with harder PAW data than usual, which can change the gradients at elements other than U by about a tenth.", "Spin–orbit coupling is left out, which can move the gradients at and beside U. In our tests it moved some heavy elements' by next to nothing, and Bi's in Bi₂Se₃ by over half.", "The remaining notes are on the crystal's structure and ground state.", "Where empty 5f levels set the gap, that in r²SCAN can be far narrower than a hybrid functional's, and we haven't tested it against measurement.", "With spin–orbit coupling a gap in r²SCAN is usually too narrow, so it needn't be nearer the real one than the gap without."], "structure": {"cell": {"a": 5.7, "c": 11.068}, "sites": [["Ba", "2b", 0, 0, 0], ["U", "2c", "1/3", "2/3", 0.25], ["Zr", "2d", "2/3", "1/3", 0.25], ["O", "12i", 0.0027, 0.3832, 0.15]], "relaxed_in": "r²SCAN", "starting_structure": "a calculated one from the Alexandria database"}, "values": {"sites": {"Ba": {"Vzz_1e21_V_per_m2": -2.6, "asymmetry": 0.0, "isotope": "137Ba", "quadrupole_coupling_size_MHz": 14.8, "highest_NQR_line_MHz": 7.4}, "U": {"Vzz_1e21_V_per_m2": 32.2, "asymmetry": 0.0, "Vzz_axis": "along c"}, "Zr": {"Vzz_1e21_V_per_m2": 3.85, "asymmetry": 0.0, "isotope": "91Zr", "quadrupole_coupling_size_MHz": 16.4, "highest_NQR_line_MHz": 4.92}, "O": {"Vzz_1e21_V_per_m2": 1.04, "asymmetry": 0.52, "isotope": "17O", "quadrupole_coupling_size_MHz": 0.642, "highest_NQR_line_MHz": 0.184}}}, "ground_state": {"method": "r²SCAN", "program": "dft", "energy_above_hull_meV_per_atom": 74, "magnetic_order": "none"}, "run_times": {"this_property": ["r²SCAN single point with electric field gradients (18 atoms, 150 k-points, 800 eV cutoff): 59 s on 4 vCPUs (Intel Xeon)."]}}